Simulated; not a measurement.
{"formula": "Sr2Pt(OH)8", "space_group": "P2_1/c", "property": "band gap", "method": {"name": "HSE06, without phonons or spin–orbit coupling, but for the values that name the coupling", "program": "dft", "known_error": "We have no test on such crystals, and in our tests on nine compounds of Pd, Pt or Ir without moments, none an oxide, fluoride or chloride, HSE06 missed the measured gap by 0.3 eV on average, either way."}, "notes": ["If this gap lies between the filled and the empty d levels of Pt, excitations within that shell can absorb light far below it.", "HSE06's band edges were sought on its k-mesh, at points where the ground state's bands lie at or near their edges, and where its own levels pointed to a narrower gap. So a place that symmetry doesn't fix is usually taken from those bands, and is only rough.", "The change that spin–orbit coupling makes to the gap is from HSE06 made self-consistent with it.", "Coordinates of k are in the reciprocal axes of the conventional cell."], "structure": {"cell": {"a": 5.973, "b": 11.013, "c": 5.987, "beta": 113.07}, "sites": [["Sr", "4e", 0.2726, 0.1277, 0.6049], ["Pt", "2a", 0, 0, 0], ["O", "4e", 0.0173, 0.1691, 0.8747], ["O", "4e", 0.118, 0.5616, 0.2478], ["O", "4e", 0.3471, 0.0263, 0.2354], ["O", "4e", 0.4423, 0.7298, 0.4725], ["H", "4e", 0.1471, 0.6924, 0.734], ["H", "4e", 0.2398, 0.6253, 0.3354], ["H", "4e", 0.3643, 0.7396, 0.0751], ["H", "4e", 0.4106, 0.0872, 0.1586]], "relaxed_in": "r²SCAN", "starting_structure": "a calculated one from the Materials Project"}, "values": {"band_gap_eV": 4.58, "gap_type": "indirect, but nearly direct", "valence_top_at": "zone-boundary point k = (0.5, 0, 0)", "conduction_bottom_at": "near k = (0.48, 0.02, −0.43)", "least_direct_gap_eV": 4.6, "least_direct_gap_at": "near k = (0.49, 0.02, −0.39)", "band_gap_with_spin_orbit_eV": 4.56, "gap_type_with_spin_orbit": "direct, or nearly so", "least_direct_gap_with_spin_orbit_eV": 4.56}, "ground_state": {"method": "r²SCAN", "program": "dft", "energy_above_hull_meV_per_atom": 0, "band_gap_eV": 3.09, "band_gap_with_spin_orbit_eV": 3.07, "magnetic_order": "none"}, "run_times": {"this_property": ["HSE06 single point with band energies, 2 runs (38 atoms): 36 s (12 k-points, bands at 3 k-points) and 40 s (18 k-points, bands at 9 k-points) on 16 vCPUs (AMD EPYC).", "HSE06+SOC single point with band energies (38 atoms, 12 k-points, bands at 3 k-points): 1.9 min on 32 vCPUs (AMD EPYC).", "Together these used 79 vCPU-minutes."]}}